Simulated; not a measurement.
{"material": "amorphous Zr₀.₈La₀.₂O₁.₉ on GaN", "family": "amorphous insulators on GaN and silicon carbide", "design": {"channel": "GaN", "host": "Zr", "guest": "La", "share": 0.2, "nitrogen": 0}, "what": "one periodic stack of partly crystallised Zr₀.₈La₀.₂O₁.₉ and GaN(0001), with two interfaces", "formula": "Ga120La8Zr32H18N120O85", "method": "Quenched from the melt with the learned potential PET-MAD, and partly relaxed in r²SCAN with the channel's inner planes held. The barriers use this stack's line-up, HSE06 edges for the channel, and dielectric-dependent PBE0 edges for the vibrating glass. The channel is two mirrored halves, whose backs are capped with hydrogen and face each other across a gap.", "check_against_measurements": {"summary": "Barriers for holes were compared with 18 photoemission values from three groups, mostly of simple oxides on GaN. A change of insulator within one group's values was 0.63 eV off, against 1.03 eV for predicting no change, but among the metal oxides alone it was hardly better than predicting no change. Barriers for electrons failed the same check (1.6 eV off, no better than no change), and oxynitrides, the interface's own dipole and the other properties are unchecked.", "properties": {"barrier for holes": {"bar": "missed, with an error in a change of 0.63 eV, where 0.5 was allowed and predicting no change gives 1.03", "least_change_taken_as_resolved": "0.65 eV"}}, "failed": {"barrier for electrons": "an error in a change of 1.63 eV, against a bar of 0.50 and 1.60 for predicting no change"}}, "known_limit": "Against 12 measured cases on GaN and SiC, ten of this method's conduction edges were within about 0.8 eV, as often high as low. MgO's was about 3 eV too low, and that of an oxide of Al and Ti 1.5 eV too high. So a change in the barrier for electrons between insulators was no better than predicting none.", "caveats": ["By our own rule, a cell is partly crystallised if its cations' strongest Bragg peak is over half a perfect crystal's. Glassy ones have 0.15 to 0.4 of it, and some lie between.", "The hybrid's gaps of these glasses can miss those of real films by about 2 eV either way. Silica's is 9.9 eV against a measured 8.9 (Afanas'ev and Stesmans, 2000), and MgO's barriers on GaN are 2.3 eV for holes and 0.1 for electrons, against a measured 1.2 and 2.8 (Supardan and colleagues, 2019)."], "against_photoemission": "This very pair wasn't compared. In the check's ZrO₂ on GaN, the insulator's conduction edge over the channel's valence edge is 0.32 eV below one group's measured value, and the barrier for holes is 0.75 eV above one group's measured value. This design may miss by another amount.", "quench_ps": 13.8, "partly_crystallised": true, "strongest_bragg_peak_of_the_cations": 0.531, "barriers_ev": {"electrons": 1.508, "holes": 1.047}, "r2scan_gap_at_one_k_point_ev": 2.144, "largest_force_left_ev_angstrom": 0.677, "structure_from_learned_potential": {"lattice_angstrom": [[9.567, 5.524, 0.0], [-9.567, 5.524, 0.0], [0.0, 0.0, 46.696]], "sites_fractional": [["Ga", 0.9938, 0.4922, 0.6012], ["Ga", 0.164, 0.8284, 0.5911], ["Ga", 0.0017, 0.9948, 0.5975], ["Ga", 0.1658, 0.3316, 0.6021], ["Ga", 0.3305, 0.6621, 0.6037], ["Ga", 0.3321, 0.17, 0.599], ["Ga", 0.5002, 0.4991, 0.6017], ["Ga", 0.6611, 0.8303, 0.6018], ["Ga", 0.4882, 0.9906, 0.6019], ["Ga", 0.6629, 0.3284, 0.602], ["Ga", 0.8341, 0.6637, 0.6025], ["Ga", 0.8321, 0.1593, 0.5987], ["N", 0.1636, 0.6596, 0.5879], ["N", 0.3292, 0.9999, 0.5858], ["N", 0.166, 0.1682, 0.5859], ["N", 0.3322, 0.4984, 0.5883], ["N", 0.4936, 0.8277, 0.5874], ["N", 0.5017, 0.3338, 0.5867], ["N", 0.6668, 0.666, 0.5882], ["N", 0.8305, 0.9916, 0.5866], ["N", 0.6597, 0.1585, 0.5885], ["N", 0.8291, 0.4949, 0.5876], ["N", 0.9967, 0.8265, 0.5848], ["N", 0.9995, 0.3296, 0.5866], ["Ga", 0.1668, 0.6628, 0.5446], ["Ga", 0.3353, 0.0023, 0.5439], ["Ga", 0.1671, 0.1681, 0.5447], ["Ga", 0.3334, 0.4996, 0.5461], ["Ga", 0.4992, 0.8323, 0.5458], ["Ga", 0.5013, 0.3346, 0.5452], ["Ga", 0.6667, 0.6667, 0.5461], ["Ga", 0.832, 0.9983, 0.5449], ["Ga", 0.6655, 0.166, 0.5458], ["Ga", 0.8324, 0.4995, 0.5458], ["Ga", 0.9972, 0.832, 0.5434], ["Ga", 0.0007, 0.3328, 0.5452], ["N", 0.0, 0.5, 0.5315], ["N", 0.1667, 0.8333, 0.5315], ["N", 0.0, 0.0, 0.5315], ["N", 0.1667, 0.3333, 0.5315], ["N", 0.3333, 0.6667, 0.5315], ["N", 0.3333, 0.1667, 0.5315], ["N", 0.5, 0.5, 0.5315], ["N", 0.6667, 0.8333, 0.5315], ["N", 0.5, 0.0, 0.5315], ["N", 0.6667, 0.3333, 0.5315], ["N", 0.8333, 0.6667, 0.5315], ["N", 0.8333, 0.1667, 0.5315], ["Ga", 0.0, 0.5, 0.4896], ["Ga", 0.1667, 0.8333, 0.4896], ["Ga", 0.0, 0.0, 0.4896], ["Ga", 0.1667, 0.3333, 0.4896], ["Ga", 0.3333, 0.6667, 0.4896], ["Ga", 0.3333, 0.1667, 0.4896], ["Ga", 0.5, 0.5, 0.4896], ["Ga", 0.6667, 0.8333, 0.4896], ["Ga", 0.5, 0.0, 0.4896], ["Ga", 0.6667, 0.3333, 0.4896], ["Ga", 0.8333, 0.6667, 0.4896], ["Ga", 0.8333, 0.1667, 0.4896], ["N", 0.1667, 0.6667, 0.4759], ["N", 0.3333, 1.0, 0.4759], ["N", 0.1667, 0.1667, 0.4759], ["N", 0.3333, 0.5, 0.4759], ["N", 0.5, 0.8333, 0.4759], ["N", 0.5, 0.3333, 0.4759], ["N", 0.6667, 0.6667, 0.4759], ["N", 0.8333, 1.0, 0.4759], ["N", 0.6667, 0.1667, 0.4759], ["N", 0.8333, 0.5, 0.4759], ["N", 0.0, 0.8333, 0.4759], ["N", 1.0, 0.3333, 0.4759], ["Ga", 0.1667, 0.6667, 0.434], ["Ga", 0.3333, 1.0, 0.434], ["Ga", 0.1667, 0.1667, 0.434], ["Ga", 0.3333, 0.5, 0.434], ["Ga", 0.5, 0.8333, 0.434], ["Ga", 0.5, 0.3333, 0.434], ["Ga", 0.6667, 0.6667, 0.434], ["Ga", 0.8333, 1.0, 0.434], ["Ga", 0.6667, 0.1667, 0.434], ["Ga", 0.8333, 0.5, 0.434], ["Ga", 0.0, 0.8333, 0.434], ["Ga", 1.0, 0.3333, 0.434], ["N", 0.0, 0.5, 0.4203], ["N", 0.1667, 0.8333, 0.4203], ["N", 0.0, 0.0, 0.4203], ["N", 0.1667, 0.3333, 0.4203], ["N", 0.3333, 0.6667, 0.4203], ["N", 0.3333, 0.1667, 0.4203], ["N", 0.5, 0.5, 0.4203], ["N", 0.6667, 0.8333, 0.4203], ["N", 0.5, 0.0, 0.4203], ["N", 0.6667, 0.3333, 0.4203], ["N", 0.8333, 0.6667, 0.4203], ["N", 0.8333, 0.1667, 0.4203], ["Ga", 0.0, 0.5, 0.3784], ["Ga", 0.1667, 0.8333, 0.3784], ["Ga", 0.0, 0.0, 0.3784], ["Ga", 0.1667, 0.3333, 0.3784], ["Ga", 0.3333, 0.6667, 0.3784], ["Ga", 0.3333, 0.1667, 0.3784], ["Ga", 0.5, 0.5, 0.3784], ["Ga", 0.6667, 0.8333, 0.3784], ["Ga", 0.5, 0.0, 0.3784], ["Ga", 0.6667, 0.3333, 0.3784], ["Ga", 0.8333, 0.6667, 0.3784], ["Ga", 0.8333, 0.1667, 0.3784], ["N", 0.1667, 0.6667, 0.3647], ["N", 0.3333, 1.0, 0.3647], ["N", 0.1667, 0.1667, 0.3647], ["N", 0.3333, 0.5, 0.3647], ["N", 0.5, 0.8333, 0.3647], ["N", 0.5, 0.3333, 0.3647], ["N", 0.6667, 0.6667, 0.3647], ["N", 0.8333, 1.0, 0.3647], ["N", 0.6667, 0.1667, 0.3647], ["N", 0.8333, 0.5, 0.3647], ["N", 0.0, 0.8333, 0.3647], ["N", 1.0, 0.3333, 0.3647], ["H", 0.3333, 1.0, 0.3428], ["H", 0.1667, 0.1667, 0.3428], ["H", 0.3333, 0.5, 0.3428], ["H", 0.5, 0.8333, 0.3428], ["H", 0.6667, 0.6667, 0.3428], ["H", 0.6667, 0.1667, 0.3428], ["H", 0.8333, 0.5, 0.3428], ["H", 0.0, 0.8333, 0.3428], ["H", 1.0, 0.3333, 0.3428], ["Ga", 0.0052, 0.5062, 0.0012], ["Ga", 0.169, 0.8348, 0.0007], ["Ga", 0.0075, 0.0067, 0.9995], ["Ga", 0.1736, 0.3418, 0.9994], ["Ga", 0.341, 0.673, 0.0004], ["Ga", 0.3355, 0.1695, 0.0001], ["Ga", 0.5053, 0.5016, 0.9987], ["Ga", 0.6763, 0.8325, 0.0024], ["Ga", 0.5003, 0.0069, 0.0028], ["Ga", 0.6713, 0.3355, 0.9998], ["Ga", 0.8375, 0.6684, 0.9994], ["Ga", 0.8281, 0.1597, 0.9999], ["N", 0.1737, 0.6712, 0.0143], ["N", 0.331, 0.0021, 0.0149], ["N", 0.1703, 0.1734, 0.0133], ["N", 0.3402, 0.5053, 0.0136], ["N", 0.5092, 0.8402, 0.0135], ["N", 0.5027, 0.3336, 0.0133], ["N", 0.6709, 0.6643, 0.0145], ["N", 0.8405, 0.0021, 0.0144], ["N", 0.6691, 0.1706, 0.0148], ["N", 0.8372, 0.5038, 0.014], ["N", 0.0021, 0.8365, 0.0131], ["N", 0.0003, 0.3329, 0.012], ["Ga", 0.1678, 0.6675, 0.0559], ["Ga", 0.3325, 0.0004, 0.0562], ["Ga", 0.1671, 0.1675, 0.0553], ["Ga", 0.3347, 0.5006, 0.0553], ["Ga", 0.5012, 0.834, 0.0557], ["Ga", 0.5005, 0.3334, 0.0551], ["Ga", 0.6671, 0.6654, 0.0559], ["Ga", 0.8348, 0.0008, 0.0559], ["Ga", 0.6675, 0.1679, 0.0561], ["Ga", 0.8335, 0.5006, 0.0556], ["Ga", 0.9998, 0.8336, 0.0553], ["Ga", 0.0001, 0.3329, 0.0549], ["N", 0.0, 0.5, 0.0693], ["N", 0.1667, 0.8333, 0.0693], ["N", 0.0, 0.0, 0.0693], ["N", 0.1667, 0.3333, 0.0693], ["N", 0.3333, 0.6667, 0.0693], ["N", 0.3333, 0.1667, 0.0693], ["N", 0.5, 0.5, 0.0693], ["N", 0.6667, 0.8333, 0.0693], ["N", 0.5, 0.0, 0.0693], ["N", 0.6667, 0.3333, 0.0693], ["N", 0.8333, 0.6667, 0.0693], ["N", 0.8333, 0.1667, 0.0693], ["Ga", 0.0, 0.5, 0.1112], ["Ga", 0.1667, 0.8333, 0.1112], ["Ga", 0.0, 0.0, 0.1112], ["Ga", 0.1667, 0.3333, 0.1112], ["Ga", 0.3333, 0.6667, 0.1112], ["Ga", 0.3333, 0.1667, 0.1112], ["Ga", 0.5, 0.5, 0.1112], ["Ga", 0.6667, 0.8333, 0.1112], ["Ga", 0.5, 0.0, 0.1112], ["Ga", 0.6667, 0.3333, 0.1112], ["Ga", 0.8333, 0.6667, 0.1112], ["Ga", 0.8333, 0.1667, 0.1112], ["N", 0.1667, 0.6667, 0.1249], ["N", 0.3333, 1.0, 0.1249], ["N", 0.1667, 0.1667, 0.1249], ["N", 0.3333, 0.5, 0.1249], ["N", 0.5, 0.8333, 0.1249], ["N", 0.5, 0.3333, 0.1249], ["N", 0.6667, 0.6667, 0.1249], ["N", 0.8333, 1.0, 0.1249], ["N", 0.6667, 0.1667, 0.1249], ["N", 0.8333, 0.5, 0.1249], ["N", 0.0, 0.8333, 0.1249], ["N", 1.0, 0.3333, 0.1249], ["Ga", 0.1667, 0.6667, 0.1669], ["Ga", 0.3333, 1.0, 0.1669], ["Ga", 0.1667, 0.1667, 0.1669], ["Ga", 0.3333, 0.5, 0.1669], ["Ga", 0.5, 0.8333, 0.1669], ["Ga", 0.5, 0.3333, 0.1669], ["Ga", 0.6667, 0.6667, 0.1669], ["Ga", 0.8333, 1.0, 0.1669], ["Ga", 0.6667, 0.1667, 0.1669], ["Ga", 0.8333, 0.5, 0.1669], ["Ga", 0.0, 0.8333, 0.1669], ["Ga", 1.0, 0.3333, 0.1669], ["N", 0.0, 0.5, 0.1806], ["N", 0.1667, 0.8333, 0.1806], ["N", 0.0, 0.0, 0.1806], ["N", 0.1667, 0.3333, 0.1806], ["N", 0.3333, 0.6667, 0.1806], ["N", 0.3333, 0.1667, 0.1806], ["N", 0.5, 0.5, 0.1806], ["N", 0.6667, 0.8333, 0.1806], ["N", 0.5, 0.0, 0.1806], ["N", 0.6667, 0.3333, 0.1806], ["N", 0.8333, 0.6667, 0.1806], ["N", 0.8333, 0.1667, 0.1806], ["Ga", 0.0, 0.5, 0.2225], ["Ga", 0.1667, 0.8333, 0.2225], ["Ga", 0.0, 0.0, 0.2225], ["Ga", 0.1667, 0.3333, 0.2225], ["Ga", 0.3333, 0.6667, 0.2225], ["Ga", 0.3333, 0.1667, 0.2225], ["Ga", 0.5, 0.5, 0.2225], ["Ga", 0.6667, 0.8333, 0.2225], ["Ga", 0.5, 0.0, 0.2225], ["Ga", 0.6667, 0.3333, 0.2225], ["Ga", 0.8333, 0.6667, 0.2225], ["Ga", 0.8333, 0.1667, 0.2225], ["N", 0.1667, 0.6667, 0.2362], ["N", 0.3333, 1.0, 0.2362], ["N", 0.1667, 0.1667, 0.2362], ["N", 0.3333, 0.5, 0.2362], ["N", 0.5, 0.8333, 0.2362], ["N", 0.5, 0.3333, 0.2362], ["N", 0.6667, 0.6667, 0.2362], ["N", 0.8333, 1.0, 0.2362], ["N", 0.6667, 0.1667, 0.2362], ["N", 0.8333, 0.5, 0.2362], ["N", 0.0, 0.8333, 0.2362], ["N", 1.0, 0.3333, 0.2362], ["H", 0.3333, 1.0, 0.258], ["H", 0.1667, 0.1667, 0.258], ["H", 0.3333, 0.5, 0.258], ["H", 0.5, 0.8333, 0.258], ["H", 0.6667, 0.6667, 0.258], ["H", 0.6667, 0.1667, 0.258], ["H", 0.8333, 0.5, 0.258], ["H", 0.0, 0.8333, 0.258], ["H", 1.0, 0.3333, 0.258], ["O", 0.659, 0.3134, 0.643], ["Zr", 0.4971, 0.3331, 0.6649], ["O", 0.7067, 0.8237, 0.9633], ["O", 0.8661, 0.8885, 0.7655], ["O", 0.8202, 0.2316, 0.8822], ["O", 0.8202, 0.9982, 0.8467], ["La", 0.2213, 0.9683, 0.663], ["O", 0.256, 0.0814, 0.9072], ["O", 0.292, 0.9229, 0.8526], ["O", 0.8533, 0.678, 0.958], ["La", 0.5284, 0.1849, 0.8705], ["Zr", 0.9299, 0.1273, 0.882], ["O", 0.3655, 0.6902, 0.9612], ["O", 0.4943, 0.6127, 0.8551], ["O", 0.0126, 0.7094, 0.8567], ["Zr", 0.1857, 0.1877, 0.8378], ["Zr", 0.005, 0.1237, 0.6609], ["O", 0.4122, 0.9311, 0.6383], ["La", 0.585, 0.9138, 0.9398], ["O", 0.4184, 0.1394, 0.745], ["Zr", 0.2934, 0.5458, 0.9303], ["O", 0.6223, 0.4823, 0.7496], ["O", 0.7791, 0.9293, 0.905], ["O", 0.1656, 0.3246, 0.6423], ["O", 0.2612, 0.6472, 0.8534], ["O", 0.8476, 0.1511, 0.6379], ["O", 0.456, 0.6528, 0.6896], ["O", 0.0228, 0.203, 0.9196], ["O", 0.1643, 0.4984, 0.7076], ["O", 0.6023, 0.0236, 0.6872], ["Zr", 0.9941, 0.7919, 0.7564], ["O", 0.4411, 0.7204, 0.9061], ["O", 0.352, 0.1742, 0.6379], ["O", 0.8189, 0.1038, 0.7356], ["O", 0.0222, 0.5791, 0.8155], ["O", 0.5692, 0.1471, 0.8228], ["O", 0.1257, 0.5341, 0.9118], ["Zr", 0.9242, 0.0064, 0.7274], ["O", 0.938, 0.7586, 0.7999], ["Zr", 0.9481, 0.3081, 0.7269], ["Zr", 0.6743, 0.4894, 0.9356], ["O", 0.6303, 0.829, 0.6412], ["O", 0.574, 0.7204, 0.7999], ["O", 0.8702, 0.2869, 0.8196], ["La", 0.7374, 0.7176, 0.6728], ["O", 0.4743, 0.0125, 0.9639], ["Zr", 0.3677, 0.8152, 0.8783], ["O", 0.0879, 0.2073, 0.7362], ["O", 0.5566, 0.8979, 0.8561], ["O", 0.4736, 0.0039, 0.906], ["Zr", 0.274, 0.18, 0.7224], ["Zr", 0.8259, 0.6026, 0.833], ["O", 0.9795, 0.8111, 0.9101], ["Zr", 0.7844, 0.5007, 0.7262], ["Zr", 0.0364, 0.6672, 0.931], ["Zr", 0.9015, 0.4221, 0.787], ["O", 0.8442, 0.3895, 0.7], ["O", 0.8861, 0.7101, 0.7175], ["Zr", 0.4799, 0.0265, 0.7182], ["O", 0.0618, 0.402, 0.765], ["La", 0.5156, 0.2866, 0.7841], ["O", 0.3248, 0.8575, 0.6995], ["O", 0.7824, 0.1219, 0.9617], ["Zr", 0.2676, 0.4879, 0.6741], ["Zr", 0.1156, 0.9048, 0.8763], ["O", 0.8667, 0.9575, 0.6867], ["Zr", 0.3222, 0.9929, 0.9368], ["Zr", 0.501, 0.461, 0.879], ["Zr", 0.7125, 0.088, 0.8252], ["Zr", 0.867, 0.8588, 0.9372], ["Zr", 0.1629, 0.7952, 0.8156], ["O", 0.1811, 0.8435, 0.7734], ["O", 0.7866, 0.7608, 0.842], ["O", 0.0854, 0.2848, 0.8576], ["O", 0.2949, 0.225, 0.8003], ["O", 0.4042, 0.1463, 0.6915], ["O", 0.1006, 0.9665, 0.8295], ["O", 0.3145, 0.6455, 0.6437], ["O", 0.1664, 0.8347, 0.9606], ["O", 0.0194, 0.0156, 0.9587], ["O", 0.2517, 0.4379, 0.8105], ["La", 0.2469, 0.6843, 0.7457], ["O", 0.0389, 0.9958, 0.6355], ["O", 0.2066, 0.3675, 0.9596], ["O", 0.6558, 0.638, 0.9014], ["O", 0.4131, 0.6218, 0.7544], ["O", 0.2117, 0.8133, 0.9062], ["O", 0.3487, 0.3477, 0.7509], ["O", 0.1062, 0.9809, 0.7348], ["O", 0.6409, 0.4831, 0.6935], ["O", 0.5503, 0.3439, 0.907], ["O", 0.7001, 0.3546, 0.9607], ["O", 0.7804, 0.3268, 0.752], ["Zr", 0.6114, 0.8255, 0.7631], ["O", 0.8608, 0.5115, 0.9141], ["Zr", 0.4847, 0.837, 0.6663], ["O", 0.307, 0.7414, 0.8], ["Zr", 0.4947, 0.5382, 0.7274], ["O", 0.9734, 0.4595, 0.6397], ["O", 0.5343, 0.5023, 0.9603], ["O", 0.3625, 0.378, 0.695], ["O", 0.0191, 0.5279, 0.9622], ["O", 0.0321, 0.1367, 0.8024], ["Zr", 0.1785, 0.3003, 0.7774], ["La", 0.0323, 0.46, 0.8593], ["La", 0.881, 0.3196, 0.9346], ["O", 0.6584, 0.7475, 0.7289], ["O", 0.9724, 0.5925, 0.7532], ["O", 0.8651, 0.6909, 0.6403], ["O", 0.149, 0.1126, 0.686], ["O", 0.4872, 0.8995, 0.7485], ["O", 0.3136, 0.1552, 0.9602], ["O", 0.7314, 0.9916, 0.7928], ["Zr", 0.8983, 0.927, 0.8101], ["O", 0.5057, 0.4873, 0.6411], ["O", 0.9656, 0.2537, 0.6861], ["Zr", 0.3868, 0.6344, 0.8189], ["O", 0.3741, 0.2719, 0.8575], ["Zr", 0.6662, 0.7931, 0.8703], ["Zr", 0.8346, 0.3056, 0.6609], ["Zr", 0.2043, 0.2141, 0.9314], ["O", 0.6623, 0.4576, 0.8556], ["O", 0.3259, 0.3988, 0.9085], ["O", 0.0679, 0.058, 0.8744], ["O", 0.7496, 0.4633, 0.8004]]}, "structure_after_r2scan": {"lattice_angstrom": [[9.567, 5.524, 0.0], [-9.567, 5.524, 0.0], [0.0, 0.0, 46.696]], "sites_fractional": [["Ga", 0.9943, 0.4936, 0.6014], ["Ga", 0.1646, 0.8301, 0.5919], ["Ga", 0.0025, 0.9963, 0.5984], ["Ga", 0.1666, 0.3337, 0.6024], ["Ga", 0.3316, 0.6642, 0.6036], ["Ga", 0.3336, 0.1729, 0.5993], ["Ga", 0.5008, 0.5012, 0.6017], ["Ga", 0.6621, 0.8324, 0.602], ["Ga", 0.4896, 0.9928, 0.6017], ["Ga", 0.6642, 0.3307, 0.6023], ["Ga", 0.8331, 0.6647, 0.6024], ["Ga", 0.8337, 0.1613, 0.5993], ["N", 0.1644, 0.6615, 0.5879], ["N", 0.3299, 0.0019, 0.586], ["N", 0.1666, 0.1696, 0.5863], ["N", 0.3325, 0.4999, 0.5882], ["N", 0.4945, 0.8297, 0.5874], ["N", 0.5032, 0.336, 0.5867], ["N", 0.6666, 0.668, 0.588], ["N", 0.8319, 0.9936, 0.5868], ["N", 0.6614, 0.1607, 0.5886], ["N", 0.8299, 0.4964, 0.5876], ["N", 0.9974, 0.8283, 0.5851], ["N", 0.0005, 0.3314, 0.5867], ["Ga", 0.1667, 0.663, 0.5449], ["Ga", 0.3352, 0.0025, 0.5441], ["Ga", 0.167, 0.1683, 0.5451], ["Ga", 0.3333, 0.4997, 0.5462], ["Ga", 0.4994, 0.8324, 0.5458], ["Ga", 0.5016, 0.3349, 0.5454], ["Ga", 0.6665, 0.667, 0.5462], ["Ga", 0.8322, 0.9985, 0.5452], ["Ga", 0.6658, 0.1664, 0.546], ["Ga", 0.8324, 0.4996, 0.5459], ["Ga", 0.9973, 0.8323, 0.5438], ["Ga", 0.0009, 0.3331, 0.5454], ["N", 0.0, 0.5, 0.5315], ["N", 0.1667, 0.8333, 0.5315], ["N", 0.0, 0.0, 0.5315], ["N", 0.1667, 0.3333, 0.5315], ["N", 0.3333, 0.6667, 0.5315], ["N", 0.3333, 0.1667, 0.5315], ["N", 0.5, 0.5, 0.5315], ["N", 0.6667, 0.8333, 0.5315], ["N", 0.5, 0.0, 0.5315], ["N", 0.6667, 0.3333, 0.5315], ["N", 0.8333, 0.6667, 0.5315], ["N", 0.8333, 0.1667, 0.5315], ["Ga", 0.0, 0.5, 0.4896], ["Ga", 0.1667, 0.8333, 0.4896], ["Ga", 0.0, 0.0, 0.4896], ["Ga", 0.1667, 0.3333, 0.4896], ["Ga", 0.3333, 0.6667, 0.4896], ["Ga", 0.3333, 0.1667, 0.4896], ["Ga", 0.5, 0.5, 0.4896], ["Ga", 0.6667, 0.8333, 0.4896], ["Ga", 0.5, 0.0, 0.4896], ["Ga", 0.6667, 0.3333, 0.4896], ["Ga", 0.8333, 0.6667, 0.4896], ["Ga", 0.8333, 0.1667, 0.4896], ["N", 0.1667, 0.6667, 0.4759], ["N", 0.3333, 1.0, 0.4759], ["N", 0.1667, 0.1667, 0.4759], ["N", 0.3333, 0.5, 0.4759], ["N", 0.5, 0.8333, 0.4759], ["N", 0.5, 0.3333, 0.4759], ["N", 0.6667, 0.6667, 0.4759], ["N", 0.8333, 1.0, 0.4759], ["N", 0.6667, 0.1667, 0.4759], ["N", 0.8333, 0.5, 0.4759], ["N", 0.0, 0.8333, 0.4759], ["N", 1.0, 0.3333, 0.4759], ["Ga", 0.1667, 0.6667, 0.434], ["Ga", 0.3333, 1.0, 0.434], ["Ga", 0.1667, 0.1667, 0.434], ["Ga", 0.3333, 0.5, 0.434], ["Ga", 0.5, 0.8333, 0.434], ["Ga", 0.5, 0.3333, 0.434], ["Ga", 0.6667, 0.6667, 0.434], ["Ga", 0.8333, 1.0, 0.434], ["Ga", 0.6667, 0.1667, 0.434], ["Ga", 0.8333, 0.5, 0.434], ["Ga", 0.0, 0.8333, 0.434], ["Ga", 1.0, 0.3333, 0.434], ["N", 0.0, 0.5, 0.4203], ["N", 0.1667, 0.8333, 0.4203], ["N", 0.0, 0.0, 0.4203], ["N", 0.1667, 0.3333, 0.4203], ["N", 0.3333, 0.6667, 0.4203], ["N", 0.3333, 0.1667, 0.4203], ["N", 0.5, 0.5, 0.4203], ["N", 0.6667, 0.8333, 0.4203], ["N", 0.5, 0.0, 0.4203], ["N", 0.6667, 0.3333, 0.4203], ["N", 0.8333, 0.6667, 0.4203], ["N", 0.8333, 0.1667, 0.4203], ["Ga", 0.0, 0.5, 0.3784], ["Ga", 0.1667, 0.8333, 0.3784], ["Ga", 0.0, 0.0, 0.3784], ["Ga", 0.1667, 0.3333, 0.3784], ["Ga", 0.3333, 0.6667, 0.3784], ["Ga", 0.3333, 0.1667, 0.3784], ["Ga", 0.5, 0.5, 0.3784], ["Ga", 0.6667, 0.8333, 0.3784], ["Ga", 0.5, 0.0, 0.3784], ["Ga", 0.6667, 0.3333, 0.3784], ["Ga", 0.8333, 0.6667, 0.3784], ["Ga", 0.8333, 0.1667, 0.3784], ["N", 0.1667, 0.6667, 0.3647], ["N", 0.3333, 1.0, 0.3647], ["N", 0.1667, 0.1667, 0.3647], ["N", 0.3333, 0.5, 0.3647], ["N", 0.5, 0.8333, 0.3647], ["N", 0.5, 0.3333, 0.3647], ["N", 0.6667, 0.6667, 0.3647], ["N", 0.8333, 1.0, 0.3647], ["N", 0.6667, 0.1667, 0.3647], ["N", 0.8333, 0.5, 0.3647], ["N", 0.0, 0.8333, 0.3647], ["N", 1.0, 0.3333, 0.3647], ["H", 0.3333, 1.0, 0.3428], ["H", 0.1667, 0.1667, 0.3428], ["H", 0.3333, 0.5, 0.3428], ["H", 0.5, 0.8333, 0.3428], ["H", 0.6667, 0.6667, 0.3428], ["H", 0.6667, 0.1667, 0.3428], ["H", 0.8333, 0.5, 0.3428], ["H", 0.0, 0.8333, 0.3428], ["H", 1.0, 0.3333, 0.3428], ["Ga", 0.0061, 0.5063, 1.0], ["Ga", 0.1695, 0.8366, 0.0003], ["Ga", 0.0073, 0.0092, 0.9992], ["Ga", 0.1736, 0.3412, 0.9992], ["Ga", 0.3402, 0.672, 0.0003], ["Ga", 0.3342, 0.1708, 0.9991], ["Ga", 0.5045, 0.5034, 0.999], ["Ga", 0.68, 0.8343, 0.002], ["Ga", 0.5013, 0.0089, 0.003], ["Ga", 0.6708, 0.3387, 0.0], ["Ga", 0.8388, 0.6717, 0.9989], ["Ga", 0.8279, 0.1613, 0.9995], ["N", 0.1733, 0.672, 0.0139], ["N", 0.3313, 0.0041, 0.0147], ["N", 0.1708, 0.1739, 0.0134], ["N", 0.3396, 0.5056, 0.0139], ["N", 0.5104, 0.8408, 0.0129], ["N", 0.5012, 0.3344, 0.0131], ["N", 0.6721, 0.6659, 0.0145], ["N", 0.8413, 0.0045, 0.0145], ["N", 0.6694, 0.1733, 0.0148], ["N", 0.8395, 0.5068, 0.0136], ["N", 0.0033, 0.8394, 0.0129], ["N", 0.0007, 0.3337, 0.012], ["Ga", 0.1675, 0.6674, 0.0556], ["Ga", 0.3322, 0.0008, 0.0559], ["Ga", 0.1672, 0.1676, 0.0552], ["Ga", 0.3345, 0.5005, 0.0554], ["Ga", 0.5015, 0.8341, 0.0554], ["Ga", 0.4999, 0.3332, 0.055], ["Ga", 0.6674, 0.6657, 0.0558], ["Ga", 0.835, 0.0011, 0.0558], ["Ga", 0.6677, 0.1684, 0.056], ["Ga", 0.8341, 0.5013, 0.0552], ["Ga", 0.9999, 0.8341, 0.055], ["Ga", 0.0001, 0.3331, 0.0546], ["N", 0.0, 0.5, 0.0693], ["N", 0.1667, 0.8333, 0.0693], ["N", 0.0, 0.0, 0.0693], ["N", 0.1667, 0.3333, 0.0693], ["N", 0.3333, 0.6667, 0.0693], ["N", 0.3333, 0.1667, 0.0693], ["N", 0.5, 0.5, 0.0693], ["N", 0.6667, 0.8333, 0.0693], ["N", 0.5, 0.0, 0.0693], ["N", 0.6667, 0.3333, 0.0693], ["N", 0.8333, 0.6667, 0.0693], ["N", 0.8333, 0.1667, 0.0693], ["Ga", 0.0, 0.5, 0.1112], ["Ga", 0.1667, 0.8333, 0.1112], ["Ga", 0.0, 0.0, 0.1112], ["Ga", 0.1667, 0.3333, 0.1112], ["Ga", 0.3333, 0.6667, 0.1112], ["Ga", 0.3333, 0.1667, 0.1112], ["Ga", 0.5, 0.5, 0.1112], ["Ga", 0.6667, 0.8333, 0.1112], ["Ga", 0.5, 0.0, 0.1112], ["Ga", 0.6667, 0.3333, 0.1112], ["Ga", 0.8333, 0.6667, 0.1112], ["Ga", 0.8333, 0.1667, 0.1112], ["N", 0.1667, 0.6667, 0.1249], ["N", 0.3333, 1.0, 0.1249], ["N", 0.1667, 0.1667, 0.1249], ["N", 0.3333, 0.5, 0.1249], ["N", 0.5, 0.8333, 0.1249], ["N", 0.5, 0.3333, 0.1249], ["N", 0.6667, 0.6667, 0.1249], ["N", 0.8333, 1.0, 0.1249], ["N", 0.6667, 0.1667, 0.1249], ["N", 0.8333, 0.5, 0.1249], ["N", 0.0, 0.8333, 0.1249], ["N", 1.0, 0.3333, 0.1249], ["Ga", 0.1667, 0.6667, 0.1669], ["Ga", 0.3333, 1.0, 0.1669], ["Ga", 0.1667, 0.1667, 0.1669], ["Ga", 0.3333, 0.5, 0.1669], ["Ga", 0.5, 0.8333, 0.1669], ["Ga", 0.5, 0.3333, 0.1669], ["Ga", 0.6667, 0.6667, 0.1669], ["Ga", 0.8333, 1.0, 0.1669], ["Ga", 0.6667, 0.1667, 0.1669], ["Ga", 0.8333, 0.5, 0.1669], ["Ga", 0.0, 0.8333, 0.1669], ["Ga", 1.0, 0.3333, 0.1669], ["N", 0.0, 0.5, 0.1806], ["N", 0.1667, 0.8333, 0.1806], ["N", 0.0, 0.0, 0.1806], ["N", 0.1667, 0.3333, 0.1806], ["N", 0.3333, 0.6667, 0.1806], ["N", 0.3333, 0.1667, 0.1806], ["N", 0.5, 0.5, 0.1806], ["N", 0.6667, 0.8333, 0.1806], ["N", 0.5, 0.0, 0.1806], ["N", 0.6667, 0.3333, 0.1806], ["N", 0.8333, 0.6667, 0.1806], ["N", 0.8333, 0.1667, 0.1806], ["Ga", 0.0, 0.5, 0.2225], ["Ga", 0.1667, 0.8333, 0.2225], ["Ga", 0.0, 0.0, 0.2225], ["Ga", 0.1667, 0.3333, 0.2225], ["Ga", 0.3333, 0.6667, 0.2225], ["Ga", 0.3333, 0.1667, 0.2225], ["Ga", 0.5, 0.5, 0.2225], ["Ga", 0.6667, 0.8333, 0.2225], ["Ga", 0.5, 0.0, 0.2225], ["Ga", 0.6667, 0.3333, 0.2225], ["Ga", 0.8333, 0.6667, 0.2225], ["Ga", 0.8333, 0.1667, 0.2225], ["N", 0.1667, 0.6667, 0.2362], ["N", 0.3333, 1.0, 0.2362], ["N", 0.1667, 0.1667, 0.2362], ["N", 0.3333, 0.5, 0.2362], ["N", 0.5, 0.8333, 0.2362], ["N", 0.5, 0.3333, 0.2362], ["N", 0.6667, 0.6667, 0.2362], ["N", 0.8333, 1.0, 0.2362], ["N", 0.6667, 0.1667, 0.2362], ["N", 0.8333, 0.5, 0.2362], ["N", 0.0, 0.8333, 0.2362], ["N", 1.0, 0.3333, 0.2362], ["H", 0.3333, 1.0, 0.258], ["H", 0.1667, 0.1667, 0.258], ["H", 0.3333, 0.5, 0.258], ["H", 0.5, 0.8333, 0.258], ["H", 0.6667, 0.6667, 0.258], ["H", 0.6667, 0.1667, 0.258], ["H", 0.8333, 0.5, 0.258], ["H", 0.0, 0.8333, 0.258], ["H", 1.0, 0.3333, 0.258], ["O", 0.6618, 0.3191, 0.643], ["Zr", 0.5035, 0.3447, 0.6653], ["O", 0.7197, 0.8321, 0.9632], ["O", 0.8634, 0.901, 0.7661], ["O", 0.812, 0.2341, 0.8802], ["O", 0.8265, 0.0171, 0.8491], ["La", 0.2343, 0.9795, 0.6633], ["O", 0.2876, 0.0988, 0.9042], ["O", 0.2936, 0.9392, 0.8529], ["O", 0.8586, 0.6866, 0.958], ["La", 0.5101, 0.1812, 0.8718], ["Zr", 0.9322, 0.1397, 0.8846], ["O", 0.36, 0.6801, 0.961], ["O", 0.4929, 0.6262, 0.8561], ["O", 0.0246, 0.7338, 0.8562], ["Zr", 0.2048, 0.2303, 0.835], ["Zr", 0.0096, 0.1303, 0.6617], ["O", 0.4147, 0.9372, 0.6382], ["La", 0.5757, 0.8988, 0.9413], ["O", 0.4299, 0.1488, 0.7449], ["Zr", 0.2733, 0.532, 0.9306], ["O", 0.6335, 0.4976, 0.7494], ["O", 0.7711, 0.9421, 0.9063], ["O", 0.1687, 0.3298, 0.6425], ["O", 0.2579, 0.6718, 0.8494], ["O", 0.8525, 0.1566, 0.6381], ["O", 0.462, 0.6632, 0.689], ["O", 0.033, 0.261, 0.9191], ["O", 0.1694, 0.5071, 0.7067], ["O", 0.6104, 0.0364, 0.6859], ["Zr", 0.0048, 0.8094, 0.7597], ["O", 0.432, 0.7186, 0.906], ["O", 0.3576, 0.1841, 0.6381], ["O", 0.828, 0.1179, 0.7364], ["O", 0.0252, 0.5887, 0.8165], ["O", 0.5745, 0.164, 0.8238], ["O", 0.132, 0.5585, 0.9081], ["Zr", 0.9317, 0.0178, 0.7286], ["O", 0.9561, 0.7996, 0.8031], ["Zr", 0.9547, 0.3206, 0.7267], ["Zr", 0.6784, 0.5064, 0.9361], ["O", 0.6351, 0.8371, 0.6412], ["O", 0.5756, 0.7114, 0.799], ["O", 0.876, 0.2988, 0.819], ["La", 0.744, 0.7318, 0.6735], ["O", 0.4738, 0.0112, 0.9642], ["Zr", 0.3653, 0.8182, 0.8802], ["O", 0.0962, 0.2226, 0.7355], ["O", 0.5551, 0.9081, 0.8569], ["O", 0.4795, 0.0045, 0.9069], ["Zr", 0.2827, 0.1871, 0.7228], ["Zr", 0.8369, 0.6294, 0.8329], ["O", 0.9767, 0.802, 0.91], ["Zr", 0.7966, 0.5198, 0.7263], ["Zr", 0.04, 0.67, 0.9304], ["Zr", 0.9084, 0.437, 0.787], ["O", 0.8509, 0.4018, 0.6998], ["O", 0.8965, 0.7304, 0.7193], ["Zr", 0.4937, 0.0382, 0.7185], ["O", 0.0723, 0.421, 0.7647], ["La", 0.5299, 0.303, 0.7839], ["O", 0.3362, 0.8707, 0.6992], ["O", 0.7759, 0.1212, 0.9619], ["Zr", 0.2739, 0.4956, 0.6737], ["Zr", 0.1185, 0.9244, 0.8788], ["O", 0.8717, 0.9689, 0.6879], ["Zr", 0.328, 0.9993, 0.9369], ["Zr", 0.5112, 0.4768, 0.8795], ["Zr", 0.7163, 0.1058, 0.8283], ["Zr", 0.8765, 0.8735, 0.9348], ["Zr", 0.1887, 0.7906, 0.8187], ["O", 0.1878, 0.8477, 0.7769], ["O", 0.786, 0.7789, 0.8428], ["O", 0.0858, 0.2887, 0.8594], ["O", 0.3085, 0.2464, 0.7986], ["O", 0.4146, 0.1592, 0.6917], ["O", 0.0824, 0.0209, 0.8426], ["O", 0.3194, 0.6528, 0.6433], ["O", 0.1691, 0.8369, 0.9604], ["O", 0.0204, 0.0281, 0.9585], ["O", 0.2497, 0.4379, 0.8129], ["La", 0.2553, 0.6961, 0.745], ["O", 0.0393, 0.998, 0.6364], ["O", 0.2108, 0.3634, 0.9601], ["O", 0.6606, 0.6555, 0.9027], ["O", 0.414, 0.6239, 0.7539], ["O", 0.2147, 0.8284, 0.9062], ["O", 0.3594, 0.3575, 0.7496], ["O", 0.1166, 0.9979, 0.7386], ["O", 0.6469, 0.4972, 0.6936], ["O", 0.5615, 0.3612, 0.9064], ["O", 0.6944, 0.3632, 0.9611], ["O", 0.788, 0.3429, 0.752], ["Zr", 0.6203, 0.8312, 0.7643], ["O", 0.8608, 0.517, 0.9144], ["Zr", 0.4896, 0.8461, 0.6663], ["O", 0.3253, 0.7461, 0.7976], ["Zr", 0.5018, 0.5477, 0.7268], ["O", 0.9747, 0.4632, 0.6398], ["O", 0.5376, 0.5122, 0.9609], ["O", 0.3669, 0.3856, 0.6941], ["O", 0.0239, 0.5208, 0.9607], ["O", 0.0446, 0.1552, 0.7993], ["Zr", 0.1888, 0.3199, 0.7748], ["La", 0.028, 0.465, 0.8599], ["La", 0.855, 0.315, 0.9338], ["O", 0.661, 0.7555, 0.7289], ["O", 0.9795, 0.6091, 0.7542], ["O", 0.8566, 0.6894, 0.6401], ["O", 0.1517, 0.1143, 0.6871], ["O", 0.5013, 0.9101, 0.7479], ["O", 0.309, 0.1546, 0.9591], ["O", 0.7301, 0.9935, 0.797], ["Zr", 0.9011, 0.9545, 0.812], ["O", 0.5056, 0.4939, 0.6409], ["O", 0.968, 0.2605, 0.6861], ["Zr", 0.3939, 0.6367, 0.8191], ["O", 0.3805, 0.2924, 0.8573], ["Zr", 0.6657, 0.8084, 0.8711], ["Zr", 0.8357, 0.3097, 0.6614], ["Zr", 0.1935, 0.2092, 0.929], ["O", 0.6712, 0.4872, 0.855], ["O", 0.3258, 0.4027, 0.9086], ["O", 0.0509, 0.0552, 0.8991], ["O", 0.7623, 0.4865, 0.8005]]}, "definitions": "The barrier for holes is the channel's valence edge less the insulator's, and that for electrons is the insulator's conduction edge less the channel's. By our own rule, the glass's valence edge passes over one filled level for every 20 anions, which in oxides usually puts it 0.2 to 0.7 eV under the highest, and with nitrogen can put it further. Its conduction edge passes over up to as many empty levels that are spread over fewer than ten atoms.", "run_times": ["r²SCAN and HSE06 on the channel's crystal (4 atoms): 11 s on 16 vCPUs (Intel Xeon).", "melt, quench and vibrations of the glass with PET-MAD, 6 runs (87 atoms): 1,608 to 2,473 s each on 4 vCPUs (AMD EPYC).", "r²SCAN relaxation of the glass in the DFT code, 6 runs (87 atoms): 138 to 310 s each on 16 vCPUs (AMD EPYC, Intel Xeon).", "levels of the glass in the DFT code, once with HSE06 and twice with dielectric-dependent PBE0, 6 runs (87 atoms): 218 to 367 s each on 16 vCPUs (AMD EPYC, Intel Xeon).", "melt and quench of the insulator on the channel with PET-MAD, 10 runs (293 atoms): 1,177 to 1,541 s each on 16 vCPUs (AMD EPYC).", "r²SCAN relaxation of the stack in the DFT code, 10 runs (383 atoms): 497 to 1,915 s each on 16 vCPUs (Intel Xeon)."]}